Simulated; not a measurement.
{"formula": "Cs2Pu3RuO12", "space_group": "P-1", "property": "relaxed structure and formation energy", "method": {"name": "r²SCAN+U (U = 1 eV on Pu)", "program": "dft", "known_error": "On 18 oxides and halides of Np and Pu in our tests, each left out of the fit of its elements' energies, it missed measured formation enthalpies by 0.04 eV per atom on average, but, partly against estimated enthalpies, it put some halides 0.05 to 0.27 too low."}, "notes": ["A learned potential took the relaxation's first steps, and DFT finished it. No distortion of lower symmetry was looked for, except any that an order of spins or orbitals brings, so the crystal may be unstable against one.", "The values with spin–orbit coupling rest on a further run, with no atom moved and the spins started along c. All the others leave it out.", "The hull is built from a list of measured and predicted phases of these elements, in the same method. Most of those were relaxed by a learned potential and then loosely by DFT, which in a few left the potential's cell as it was.", "The energies of the metals with a U, and of O₂, F₂ and Cl₂, each have a shift that is fitted to measured formation enthalpies.", "The density takes Pu's mass number as 244.", "A label such as Pu1 counts that element's sites, in the structure's order.", "The formation energy is relative to bcc Cs, Pu's fitted energy, hcp Ru and O₂'s fitted energy.", "Our list of phases has no other structure of this formula, so none was compared.", "The moments on plutonium are the spins alone, without the orbital moment, which opposes the spin and is usually as large or larger. The real moments on plutonium, and their order, may be quite different, or they may vanish.", "Plutonium has no stable isotope, so this crystal is radioactive.", "The formation energy isn't corrected for spin–orbit coupling.", "The magnetic orders were compared without spin–orbit coupling, which is strong on Ru, and can change which is lowest.", "r²SCAN+U can choose the wrong magnetic order, or give one to a crystal that really has none.", "With a U, an order of the f orbitals can distort a crystal far more than it really does."], "caution": "Some of these results are doubtful; see the notes after them.", "structure": {"cell": {"a": 7.563, "b": 7.582, "c": 7.594, "alpha": 62.07, "beta": 62.43, "gamma": 62.6}, "sites": [["Cs", "2i", 0.1485, 0.6204, 0.6238], ["Pu", "1a", 0, 0, 0], ["Pu", "1e", 0.5, 0.5, 0], ["Pu", "1f", 0.5, 0, 0.5], ["Ru", "1d", 0.5, 0, 0], ["O", "2i", 0.1484, 0.068, 0.7089], ["O", "2i", 0.2037, 0.0622, 0.0529], ["O", "2i", 0.2076, 0.653, 0.0609], ["O", "2i", 0.4359, 0.9393, 0.2928], ["O", "2i", 0.4425, 0.2944, 0.9429], ["O", "2i", 0.4423, 0.3027, 0.3414]], "relaxed_in": "r²SCAN+U (U = 1 eV on Pu)", "before_relaxation": {"source": "a calculated one from the Alexandria database", "space_group": "R-3m", "cell": {"a": 7.841, "c": 18.128}, "sites": [["Cs", "6c", 0, 0, 0.3721], ["Pu", "9d", 0.5, 0, 0.5], ["Ru", "3a", 0, 0, 0], ["O", "18h", 0.1203, 0.8797, 0.9381], ["O", "18h", 0.1267, 0.8733, 0.1937]]}}, "values": {"formation_energy_eV_per_atom": -2.336, "energy_above_hull_meV_per_atom": 100, "band_gap_eV": 0.64, "gap_is_direct": false, "least_direct_gap_eV": 0.75, "density_g_per_cm3": 6.61, "volume_Å3_per_atom": 18.01, "magnetic_order": "ferromagnetic", "kind_of_order_is_decided_in_this_method": true, "net_moment_μB_per_formula_unit": 10.0, "band_gap_with_spin_orbit_eV": 0.63, "dimensions_of_bonding": 3, "is_polar": false, "nearest_neighbours_Å": {"Pu–O": 1.89, "Ru–O": 1.91, "Cs–O": 3.29}, "neighbours": {"Cs": "9 O at 3.29 to 3.74 Å [6 more O at 3.92 to 4.02 Å]", "Pu1": "6 O (2 at 1.89, 2 at 2.04 and 2 at 2.31 Å) [PuO₆ octahedron, uneven bonds]", "Pu2": "6 O (2 at 1.91, 2 at 2.06 and 2 at 2.25 Å) [PuO₆ octahedron, uneven bonds]", "Pu3": "6 O (2 at 1.97, 2 at 2.12 and 2 at 2.34 Å) [PuO₆ octahedron, uneven bonds]", "Ru": "6 O (2 at 1.91, 2 at 1.93 and 2 at 1.94 Å) [RuO₆ octahedron]", "O1, O3 and O6": "2 Pu (1 at 1.89 to 1.97 and 1 at 2.25 to 2.34 Å) (136 to 138° apart) and 2 Cs at 3.29 to 3.74 Å", "O2, O4 and O5": "1 Ru at 1.91 to 1.94 Å, 1 Pu at 2.04 to 2.12 Å and 1 Cs at 3.31 to 3.53 Å"}, "shortest_distances_of_other_pairs_Å": {"Pu–Ru": 3.78, "Pu–Pu": 3.91}, "lowest_mixture_of_other_formulas": [{"formula": "PuO2", "space_group": "Fm-3m", "share_of_atoms": 0.417, "formation_energy_eV_per_atom": -3.613, "structure_is_from": "the Materials Project"}, {"formula": "Cs3Ru2O8", "space_group": "R-3m", "share_of_atoms": 0.361, "formation_energy_eV_per_atom": -1.493, "structure_is_from": "Alexandria"}, {"formula": "CsPuO4", "space_group": "P2_1/c", "share_of_atoms": 0.167, "formation_energy_eV_per_atom": -2.352, "structure_is_by_analogy": true}, {"formula": "O2", "share_of_atoms": 0.056}], "energy_above_that_mixture_meV_per_atom": 100}, "notes_on_the_results": {"notes": ["The crystal's relaxation began in space group R-3m with 18 atoms in the primitive cell, and didn't keep that symmetry.", "Through its 6 O, each Pu shares corners with 4 Pu (Pu–O–Pu 136 to 138°) and 2 Ru. Through its 6 O, Ru shares corners with 6 Pu. That count leaves out Cs.", "Occupations of the f shells' natural orbitals, out of 1 for each spin, with U = 1 eV on Pu: Pu3, majority 0.99, 0.98, 0.97, 0.50, 0.34, 0.20, 0.16 and minority 0.27, 0.18, 0.13, 0.09, 0.05, 0.04, 0.00; Pu1, majority 0.99, 0.97, 0.59, 0.45, 0.30, 0.23, 0.20 and minority 0.40, 0.25, 0.18, 0.13, 0.11, 0.07, 0.00; Pu2, majority 0.99, 0.98, 0.57, 0.43, 0.30, 0.24, 0.22 and minority 0.37, 0.24, 0.19, 0.14, 0.11, 0.07, 0.00. These 5f orbitals are found without spin–orbit coupling, which would mix them, so the real states are combinations of them.", "The electrons with a U may settle in several states, and this is the lowest that a search found in this cell. The orbitals with a U have less symmetry than the starting structure, and the atoms were free to follow.", "The band gap is indirect, from the zone-boundary point k = (0, 0.5, 0.5) to the zone-boundary point k = (0, 0, 0.5). Both edges of the gap belong to the majority spin. The least direct gap within one spin lies at a point near k = (0.1, 0.32, 0.49). Here k is in the reciprocal axes of the conventional cell.", "The crystal has moments on Ru, which has no U, and in our tests on such compounds the gap in r²SCAN+U was typically a third of HSE06's."]}, "run_times": {"relaxation_and_ground_state": ["The learned potential PET-OMat, first guess at the structure, which DFT may not use (18 atoms): 6 s on 4 vCPUs (AMD EPYC).", "r²SCAN+U single point, 5 runs (18 atoms, 3×3×3 k-mesh, spin-polarised): 64 s to 9.2 min each on 4 vCPUs (Intel Xeon), summing to 21 min.", "r²SCAN+U single point, 41 runs: from 22 s (18 atoms, 3×3×3 k-mesh, spin-polarised, light settings) to 23 min (18 atoms, 192 k-points, spin-polarised) on 16 vCPUs, summing to 4.4 h.", "r²SCAN+U single point, 2 runs (36 atoms, 72 k-points, spin-polarised): 19 to 21 min each on 32 vCPUs (Intel Xeon).", "r²SCAN+U search for the lowest filling of the orbitals, 3 runs (18 atoms, spin-polarised, light settings): from 2.9 min to 4.9 min (both of those: 12 k-points) on 4 vCPUs (Intel Xeon), summing to 11 min.", "r²SCAN+U relaxation, 7 runs (spin-polarised): from 5.5 min (18 atoms, 5×5×5 k-mesh, 2 steps) to 22 min (36 atoms, 32 k-points, 8 steps) on 16 vCPUs, summing to 88 min.", "r²SCAN+U relaxation, 2 runs (36 atoms, spin-polarised): 31 min (32 k-points, 8 steps) and 71 min (36 k-points, 11 steps) on 32 vCPUs (Intel Xeon).", "r²SCAN+U relaxation, with its SCF unconverged, 3 runs (spin-polarised): from 3.0 min (18 atoms, 4×4×4 k-mesh) to 14 min (36 atoms, 36 k-points) on 16 vCPUs (Intel Xeon), summing to 28 min.", "r²SCAN+U single point with band energies, 4 runs (18 atoms, spin-polarised): from 2.3 min (48 k-points, bands at 20 k-points) to 4.5 min (144 k-points, bands at 30 k-points) on 16 vCPUs (Intel Xeon), summing to 14 min.", "r²SCAN+U+SOC single point with band energies (18 atoms, 48 k-points, bands at 20 k-points): 8.9 min on 16 vCPUs (Intel Xeon).", "Together these used 185 vCPU-hours."]}}